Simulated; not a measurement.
{"formula": "Mn2Pt9Cu", "space_group": "P4/mmm", "property": "magnetic ground state among collinear orders", "method": {"name": "r²SCAN", "program": "dft", "known_error": "On metals of V to Ni other than oxides and halides in our tests, it told rightly whether a magnet has a net moment or is an antiferromagnet in 82 of 96, made strong magnets' net moments 14% too large on average, and gave moments to 13 of 22 that have no magnetic order. Its competing phases and elements may have used any of our builds. Put on one zero, their energies agreed within 0.13 meV per atom in nine of ten, but about one magnetic run in fifty ended in another state."}, "notes": ["The moments are spins alone, and a site's is that within a sphere whose radius is about 0.4 of its atom's shortest bond.", "A label such as Pt2 counts that element's sites, in the structure's order.", "The values with spin–orbit coupling rest on a further run, with no atom moved and the spins started along c. All the others leave it out.", "Plain r²SCAN's moments in the antiferromagnetic metals that we tested were about right where the measured ones are large, but 1 to 2 μB too high where those are about 2 μB or less. Plain r²SCAN also gives moments, small or large, to many metals that have no magnetic order."], "caution": "Some of these results are doubtful; see the notes after them.", "structure": {"cell": {"a": 3.898, "c": 11.668}, "sites": [["Mn", "2g", 0, 0, 0.331], ["Pt", "1c", 0.5, 0.5, 0], ["Pt", "2e", 0, 0.5, 0.5], ["Pt", "2h", 0.5, 0.5, 0.3323], ["Pt", "4i", 0, 0.5, 0.1645], ["Cu", "1a", 0, 0, 0]], "relaxed_in": "r²SCAN", "starting_structure": "a calculated one from the Alexandria database"}, "values": {"magnetic_order": "antiferromagnetic", "kind_of_order_is_decided_in_this_method": true, "net_moment_μB_per_formula_unit": 0.0, "site_moments_μB": {"Mn": [4.06, -4.06], "Pt2": [0.23, -0.23], "Pt3": [0.23, -0.23], "Pt4": [0.13, -0.13]}, "with_spin_orbit": {"sizes_of_spin_moments_μB": {"Mn": 4.04, "Pt": {"from": 0.0, "to": 0.2}}}, "without_it_on_the_same_k_points": {"sizes_of_spin_moments_μB": {"Mn": 4.06, "Pt": {"from": 0.0, "to": 0.23}}}, "list_of_orders": [{"order": "the ground state's order (spins opposed in none of the Mn–Mn pairs at 3.90 Å, none at 3.94 Å and all at 7.72 Å)", "energy_meV_per_magnetic_atom": -14.4}, {"order": "parallel spins", "energy_meV_per_magnetic_atom": 0}, {"order": "spins opposed in none of the Mn–Mn pairs at 3.90 Å, all at 3.94 Å and none at 7.72 Å", "energy_meV_per_magnetic_atom": 6.2}, {"order": "spins opposed in half of the Mn–Mn pairs at 3.90 Å, all at 3.94 Å and none at 7.72 Å", "energy_meV_per_magnetic_atom": 7.1}, {"order": "spins opposed in all of the Mn–Mn pairs at 3.90 Å, none at 3.94 Å and none at 7.72 Å", "energy_meV_per_magnetic_atom": 54}]}, "ground_state": {"method": "r²SCAN", "program": "dft", "energy_above_hull_meV_per_atom": 3}, "notes_on_the_results": {"notes": ["By their coarse meshes of k-points, the list's energies can be several meV off.", "Spins are parallel out to 6.78 Å, and opposed in all of the Mn–Mn pairs at 7.72 Å and in none at 7.80 Å. The spins form (001) layers 3.9 to 7.7 Å apart, two up and two down.", "This is the lowest state found from 12 collinear starts. The list's distances and energies, per Mn, are from rougher runs with fewer k-points, on the structure relaxed from parallel spins. With the full k-points, and relaxed only where that promised a gain, this state lies 8.0 meV per Mn below parallel spins. Relaxing this order promised next to no gain, so its structure is the one to which the parallel start relaxed. The list leaves out further states, from +7.4 up."]}}